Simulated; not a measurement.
{"series": "Sb on In in InGaZnO₄", "what_changes": "the dopant's concentration, and with it the shape of its ordered array", "about": "These values are gathered from the members' own records, and the series may have further members that aren't given here. A pair of members is compared in the methods that have both. The methods disagree on it if two put it in opposite orders, each by more than any stated margin, and it's otherwise too close to tell if one is within that margin. Signs are counted likewise. A percentage is null where the mean size is within the margin. Agreement between methods doesn't show that they're right.", "quantities": [{"quantity": "free electrons for each dopant, with holes negative", "methods_and_checks": ["Plane-wave PAW calculations in VASP 6.6.1 (our patched build) of ordered supercells with the undoped lattice, on r²SCAN's structures (with rVV10 in a layered host), with no spin–orbit coupling. Our own script unfolds their bands onto the host's."], "members": [{"member": "4% of the In sites (4.9×10²⁰ cm⁻³)", "note": "In r²SCAN, TASK and LAK a band edge isn't well defined.", "r²SCAN": 0.0, "TASK": 0.0, "LAK": 0.0}, {"member": "6.25% of the In sites (7.7×10²⁰ cm⁻³)", "note": "In r²SCAN, TASK and LAK a band edge isn't well defined.", "r²SCAN": 0.0, "TASK": 0.0, "LAK": 0.0}, {"member": "11.1% of the In sites (1.4×10²¹ cm⁻³)", "note": "In HSE06, r²SCAN, TASK and LAK a band edge isn't well defined.", "HSE06": 0.0, "r²SCAN": 0.0, "TASK": 0.0, "LAK": 0.0}, {"member": "25% of the In sites (3.1×10²¹ cm⁻³)", "note": "In HSE06, r²SCAN, TASK and LAK a band edge isn't well defined.", "HSE06": 0.0, "r²SCAN": 0.0, "TASK": 0.0, "LAK": 0.0}], "agreement": {"margin": 0.15, "all methods": {"on_each_member's_sign": {"agree": 0, "disagree": 0, "too_close_to_tell": 4}, "on_each_pair's_order": {"agree": 0, "disagree": 0, "too_close_to_tell": 6}}, "TASK against r²SCAN": {"on_each_member's_sign": {"agree": 0, "disagree": 0, "too_close_to_tell": 4}, "on_each_pair's_order": {"agree": 0, "disagree": 0, "too_close_to_tell": 6}, "mean_difference": 0.0, "mean_absolute_difference_as_percent_of_the_mean_size": null, "mean_absolute_difference_in_changes_between_members_as_percent_of_their_mean_size": null}, "LAK against r²SCAN": {"on_each_member's_sign": {"agree": 0, "disagree": 0, "too_close_to_tell": 4}, "on_each_pair's_order": {"agree": 0, "disagree": 0, "too_close_to_tell": 6}, "mean_difference": 0.0, "mean_absolute_difference_as_percent_of_the_mean_size": null, "mean_absolute_difference_in_changes_between_members_as_percent_of_their_mean_size": null}, "HSE06 against r²SCAN": {"on_each_member's_sign": {"agree": 0, "disagree": 0, "too_close_to_tell": 2}, "on_each_pair's_order": {"agree": 0, "disagree": 0, "too_close_to_tell": 1}, "mean_difference": 0.0, "mean_absolute_difference_as_percent_of_the_mean_size": null, "mean_absolute_difference_in_changes_between_members_as_percent_of_their_mean_size": null}}}, {"quantity": "the gap between the cell's own filled and empty bands, at the undoped lattice, in eV", "methods_and_checks": ["Plane-wave PAW calculations in VASP 6.6.1 (our patched build) of ordered supercells with the undoped lattice, on r²SCAN's structures (with rVV10 in a layered host), with no spin–orbit coupling. Our own script unfolds their bands onto the host's. It's over the k-points that were run, and counts the dopant's own bands. It's negative where they overlap, and isn't given where the carriers are clearly free or a band is partly filled. "], "members": [{"member": "4% of the In sites (4.9×10²⁰ cm⁻³)", "note": "In r²SCAN, TASK and LAK a band edge isn't well defined.", "r²SCAN": 0.609, "TASK": 1.08, "LAK": 0.683}, {"member": "6.25% of the In sites (7.7×10²⁰ cm⁻³)", "note": "In r²SCAN, TASK and LAK a band edge isn't well defined.", "r²SCAN": 0.756, "TASK": 1.241, "LAK": 0.837}, {"member": "11.1% of the In sites (1.4×10²¹ cm⁻³)", "note": "In HSE06, r²SCAN, TASK and LAK a band edge isn't well defined.", "HSE06": 1.508, "r²SCAN": 0.925, "TASK": 1.425, "LAK": 1.014}, {"member": "25% of the In sites (3.1×10²¹ cm⁻³)", "note": "In HSE06, r²SCAN, TASK and LAK a band edge isn't well defined.", "HSE06": 1.661, "r²SCAN": 1.001, "TASK": 1.592, "LAK": 1.111}], "agreement": {"margin": 0.01, "all methods": {"on_each_member's_sign": {"agree": 4, "disagree": 0}, "on_each_pair's_order": {"agree": 6, "disagree": 0}}, "TASK against r²SCAN": {"on_each_member's_sign": {"agree": 4, "disagree": 0}, "on_each_pair's_order": {"agree": 6, "disagree": 0}, "mean_difference": 0.512, "mean_absolute_difference_as_percent_of_the_mean_size": 62.2, "mean_absolute_difference_in_changes_between_members_as_percent_of_their_mean_size": 27.9}, "LAK against r²SCAN": {"on_each_member's_sign": {"agree": 4, "disagree": 0}, "on_each_pair's_order": {"agree": 6, "disagree": 0}, "mean_difference": 0.0885, "mean_absolute_difference_as_percent_of_the_mean_size": 10.8, "mean_absolute_difference_in_changes_between_members_as_percent_of_their_mean_size": 8.6}, "HSE06 against r²SCAN": {"on_each_member's_sign": {"agree": 2, "disagree": 0}, "on_each_pair's_order": {"agree": 1, "disagree": 0}, "mean_difference": 0.622, "mean_absolute_difference_as_percent_of_the_mean_size": 64.5, "mean_absolute_difference_in_changes_between_members_as_percent_of_their_mean_size": 101.3}}}, {"quantity": "the lattice's mean linear strain over the dopants' density, in Å³", "methods_and_checks": ["r²SCAN in VASP 6.6.1 (our patched build): the stress of an ordered supercell, relaxed at the undoped lattice, over the host's stiffness. Against measured lattices, for 17 dopants in Si, Ge, diamond, GaAs, GaSb and two oxides, the median error in the strain over the dopants' density was 0.25 Å³, or 9%, with every sign right, which passed our check. In those oxides, Nb's in SrTiO₃ was 1% too large, and Sn's in In₂O₃ 37% too small. It has no layered host."], "members": [{"member": "4% of the In sites (4.9×10²⁰ cm⁻³)", "note": "In r²SCAN, TASK and LAK a band edge isn't well defined.", "r²SCAN": 1.87}, {"member": "6.25% of the In sites (7.7×10²⁰ cm⁻³)", "note": "In r²SCAN, TASK and LAK a band edge isn't well defined.", "r²SCAN": 1.81}, {"member": "11.1% of the In sites (1.4×10²¹ cm⁻³)", "note": "In HSE06, r²SCAN, TASK and LAK a band edge isn't well defined.", "r²SCAN": 1.89}, {"member": "25% of the In sites (3.1×10²¹ cm⁻³)", "note": "In HSE06, r²SCAN, TASK and LAK a band edge isn't well defined.", "r²SCAN": 2.02}]}]}